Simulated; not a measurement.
{"formula": "LiLaO2", "space_group": "P2_1/c", "property": "electric field gradients and quadrupole couplings", "method": {"name": "r²SCAN", "program": "dft", "known_error": "In our tests on 74 crystals, 83 quadrupole couplings of various elements lay typically 10% from the measured ones, and within 25% four times in five, though small ones can be far off."}, "notes": ["The gradients are for atoms at rest. Vzz is the tensor's principal value of largest size. A coupling is the size of eQVzz/h, for the isotope's tabulated quadrupole moment Q (Stone, IAEA, INDC(NDS)-0833, 2021). A site's number counts its element's sites in the structure's order.", "The remaining notes are on the crystal's structure and ground state.", "The gap in r²SCAN is typically 20 to 30% too narrow, by our tests."], "caution": "Some of these results are doubtful; see the notes after them.", "structure": {"cell": {"a": 5.858, "b": 6.205, "c": 5.891, "beta": 101.9}, "sites": [["Li", "4e", 0.167, 0.1431, 0.1948], ["La", "4e", 0.298, 0.5709, 0.1988], ["O", "4e", 0.0748, 0.6293, 0.7979], ["O", "4e", 0.4072, 0.239, 0.9857]], "relaxed_in": "r²SCAN", "starting_structure": "a calculated one from the Materials Project"}, "values": {"sites": {"Li": {"Vzz_1e21_V_per_m2": -0.106, "asymmetry": 0.68, "isotope": "7Li", "quadrupole_coupling_size_MHz": 0.102, "highest_NQR_line_MHz": 0.055}, "La": {"Vzz_1e21_V_per_m2": 7.41, "asymmetry": 0.94, "Vzz_axis": "at 51° to its shortest bond (to O)", "isotope": "139La", "quadrupole_coupling_size_MHz": 36.9, "highest_NQR_line_MHz": 7.17}, "O1": {"Vzz_1e21_V_per_m2": 1.96, "asymmetry": 0.33, "isotope": "17O", "quadrupole_coupling_size_MHz": 1.21, "highest_NQR_line_MHz": 0.356}, "O2": {"Vzz_1e21_V_per_m2": -1.06, "asymmetry": 0.9, "isotope": "17O", "quadrupole_coupling_size_MHz": 0.657, "highest_NQR_line_MHz": 0.177}}}, "ground_state": {"method": "r²SCAN", "program": "dft", "energy_above_hull_meV_per_atom": 10, "magnetic_order": "none"}, "notes_on_the_results": {"notes": ["Where the asymmetry is near 1, Vzz's sign and axis say little."]}, "run_times": {"this_property": ["r²SCAN single point with electric field gradients (16 atoms, 180 k-points): 8 s on 16 vCPUs (AMD EPYC)."]}}